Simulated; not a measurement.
{"formula": "LaMgAg2Al", "space_group": "I-4m2", "property": "relaxed structure and formation energy", "method": {"name": "r²SCAN", "program": "dft", "known_error": "On alloys and other crystals with few anions or none in our tests, it missed measured formation enthalpies by 0.05 eV per atom and volumes by 1.5% on average. Its competing phases and elements may have used any of our builds. Put on one zero, their energies agreed within 0.13 meV per atom in nine of ten, but about one magnetic run in fifty ended in another state."}, "notes": ["A learned potential took the relaxation's first steps, and DFT finished it. No distortion of lower symmetry was looked for, except any that an order of spins or orbitals brings, so the crystal may be unstable against one.", "The hull is built from a list of measured and predicted phases of these elements, in the same method. Most of those were relaxed by a learned potential and then loosely by DFT, which in a few left the potential's cell as it was.", "In our tests the cohesive energies of 22 transition metals missed by 0.4 eV per atom on average, and a compound carries its elements' errors in proportion.", "The states at the Fermi level are averaged over about 0.1 eV.", "The formation energy is relative to double hcp La, hcp Mg, fcc Ag and fcc Al.", "Our list of phases has no other structure of this formula, so none was compared."], "structure": {"cell": {"a": 4.369, "c": 11.874}, "sites": [["La", "2a", 0, 0, 0], ["Mg", "2c", 0, 0.5, 0.25], ["Ag", "4e", 0, 0, 0.384], ["Al", "2d", 0, 0.5, 0.75]], "relaxed_in": "r²SCAN", "before_relaxation": {"source": "a calculated one from the Alexandria database", "space_group": "I-4m2", "cell": {"a": 4.34, "c": 12.183}, "sites": [["La", "2a", 0, 0, 0], ["Mg", "2c", 0, 0.5, 0.25], ["Ag", "4e", 0, 0, 0.3857], ["Al", "2d", 0, 0.5, 0.75]]}}, "values": {"formation_energy_eV_per_atom": -0.277, "energy_above_hull_meV_per_atom": 77, "cohesive_energy_eV_per_atom": 3.27, "band_gap_eV": 0.0, "states_at_fermi_level_per_eV_per_atom": 0.83, "unenhanced_sommerfeld_coefficient_mJ_per_K2_per_mol_of_atoms": 1.96, "density_g_per_cm3": 5.95, "volume_Å3_per_atom": 22.67, "magnetic_order": "none", "dimensions_of_bonding": 3, "is_polar": false, "nearest_neighbours_Å": {"Ag–Al": 2.7, "Mg–Ag": 2.7, "La–Ag": 3.38}, "neighbours": {"La": "8 Ag at 3.38 Å, 4 Mg at 3.69 Å and 4 Al at 3.69 Å", "Mg": "4 Ag at 2.70 Å, 4 Al at 3.09 Å and 4 La at 3.69 Å [distorted cuboctahedron]", "Ag": "2 Mg at 2.70 Å, 2 Al at 2.70 Å, 1 Ag at 2.76 Å and 4 La at 3.38 Å", "Al": "4 Ag at 2.70 Å, 4 Mg at 3.09 Å and 4 La at 3.69 Å [distorted cuboctahedron]"}, "lowest_mixture_of_other_formulas": [{"formula": "LaMg2Ag4", "space_group": "I4/mmm", "share_of_atoms": 0.7, "formation_energy_eV_per_atom": -0.273, "structure_is_from": "OQMD"}, {"formula": "LaAl2", "space_group": "Fd-3m", "share_of_atoms": 0.3, "formation_energy_eV_per_atom": -0.541, "structure_is_from": "the Materials Project"}], "energy_above_that_mixture_meV_per_atom": 77}, "notes_on_the_results": {"notes": ["No lower state came from starting with parallel or opposed spins."]}, "run_times": {"relaxation_and_ground_state": ["The learned potential PET-MAD, first guess at the structure, which DFT may not use (5 atoms): 12 s on 4 vCPUs (Intel Xeon).", "r²SCAN single point, 9 runs: from 6 s (5 atoms, 256 k-points, light settings) to 30 s (10 atoms, 128 k-points, spin-polarised, light settings) on 4 vCPUs (AMD EPYC), summing to 1.8 min.", "r²SCAN single point (10 atoms, 144 k-points, spin-polarised, light settings): 12 s on 16 vCPUs (AMD EPYC).", "r²SCAN relaxation (5 atoms, 400 k-points, 5 steps): 15 s on 4 vCPUs (AMD EPYC).", "r²SCAN single point with band energies (5 atoms, 400 k-points, bands at 184 k-points): 17 s on 4 vCPUs (AMD EPYC).", "Together these used 13 vCPU-minutes."]}}